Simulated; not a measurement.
{"formula": "HfRuPtGa", "space_group": "I-4m2", "property": "optical response and colour of a metal", "method": {"name": "r²SCAN", "program": "dft", "known_error": "In our tests on 21 metals, its reflectance near 633 nm missed the measured one by 4 percentage points in the median, but by 19 to 28 in copper, TiN and AuAl₂, and in an earlier test by 38 in VN."}, "notes": ["The spectrum is that of independent particles, without local fields or spin–orbit coupling. The free electrons' damping isn't calculated, but taken as 0.1 eV. The transitions between bands are smeared by 0.1 eV, and their lifetimes, which would smooth peaks and dips, are left out.", "A reflectance is a flat surface's at normal incidence, and the colour is that of its mirror reflection in daylight. They and ε are means over polarisations. The film is free-standing and has that mean ε, and the sunlight is AM1.5G. The sphere is far smaller than the wavelength, and a value for a range is a mean over photon energy. The dip is the lowest clear local minimum from 390 to 750 nm, and its place is only rough.", "The lowest plasmon is taken as the first energy at which ε₁ rises through zero with an ε₂ under 2, or under 5 if that zero is sharp. The strongest peak of energy loss can lie far higher. Over 8 eV ε₁ often grazes zero, so the plasmon can be many eV wide, and another zero could have counted. Its energy hasn't been tested against measurement."], "caution": "Some of these results are doubtful; see the notes after them.", "structure": {"cell": {"a": 4.205, "c": 7.093}, "sites": [["Hf", "2a", 0, 0, 0], ["Ru", "2c", 0, 0.5, 0.25], ["Pt", "2d", 0, 0.5, 0.75], ["Ga", "2b", 0, 0, 0.5]], "relaxed_in": "r²SCAN", "starting_structure": "a calculated one from the Alexandria database"}, "values": {"unscreened_plasma_energy_of_free_electrons_eV": 5.2, "least_unscreened_plasma_energy_over_polarisations_eV": 2.07, "polarisation_of_plasmon_and_onset": "along c", "lowest_plasmon_eV": 17.02, "interband_onset_eV": null, "reflectance_percent": {"450 nm": 48, "550 nm": 47, "633 nm": 50, "650 nm": 51}, "permittivity_at_633_nm": {"ε1": 14, "ε2": 18}, "dip_in_reflectance": {"wavelength_nm": 550, "reflectance_percent": 47}, "interband_ε2": {"0.5 eV": 5.2, "0.75 eV": 7.7, "1 eV": 11, "1.25 eV": 12, "1.5 eV": 13, "2 eV": 18, "3 eV": 18, "5 eV": 13}, "colour_CIELAB": {"L*": 75, "a*": 1, "b*": -1, "C*": 1}, "sunlight_absorbed_by_an_opaque_piece_percent": 45, "daylight_through_a_10_nm_film_percent": 21, "width_of_hyperbolic_range_eV": 1.27, "absorption_of_a_small_sphere_in_water_um2_per_um3": {"400 to 700 nm": 11, "700 to 1350 nm": 3.3}, "mean_interband_ε2_from_800_to_2500_nm": 10}, "ground_state": {"method": "r²SCAN", "program": "dft", "energy_above_hull_meV_per_atom": 41, "magnetic_order": "none"}, "notes_on_the_results": {"notes": ["The free electrons' plasma energy is 5.20 eV (2.1 across c and 8.5 along c). The plasmon is given for light polarised along c, where the crystal conducts best. That polarisation's ε₁ first rises through zero at 2.07 eV, but with an ε₂ of 8.3 that is too damped to count as a plasmon. The lowest zero that is sharp, or has little loss, is the plasmon at 17.02 eV.", "Up to 8 eV, the mean ε₂ of the transitions between bands has local peaks of 24 at 2.5 eV, 15 at 4.3 eV and 16 at 5.5 eV. For light polarised along c, the ε₂ of the transitions between bands is already over 1 at 0.3 eV, the lowest energy that is looked at, so no onset is given. A clear window, in which it stays under 1 just above the plasmon, is looked for only where the plasmon lies under 5 eV.", "At 633 nm, by axis, ε is 22 + 23i across c and −2.2 + 7.7i along c. Depending on the polarisation, it reflects 52% across c and 45% along c, a contrast of 7 points.", "Between 0.5 and 5 eV, a small sphere of it in water absorbs with its most prominent peak at 3.58 eV, where its cross-section for each volume is 28 μm² per μm³ and ε is −2.1 + 9.6i for the polarisation that absorbs most. By 5 eV that cross-section has risen further, to 35. The sphere's plasmon needs ε₁ near −3.5 and a small ε₂.", "From 0.46 eV to 1.73 eV the crystal is hyperbolic: ε₁ is negative for one polarisation and positive for another, and in both larger in size than ε₂. The loss matters least at 0.61 eV, where ε is 21 + 9.2i across c and −178 + 34i along c. Its lower end is set by the positive ε₁, and just beyond it ε is 9.3 + 9.4i across c. Its upper end is set by the negative ε₁, and just beyond it ε is −7.8 + 8.0i along c.", "Its free electrons move almost only along one direction. Such a metal often opens a gap by a Peierls distortion, which needs a larger cell or less symmetry than the relaxation allows."]}, "run_times": {"this_property": ["r²SCAN single point with independent-particle optics (4 atoms, 10×10×10 k-mesh, 72 bands, k·p interpolation between the k-points): 44 s on 4 vCPUs (AMD EPYC)."]}}